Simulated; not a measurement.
{"material": "amorphous Hf₀.₈Nb₀.₂O₁.₈N₀.₂ on 4H-SiC", "family": "amorphous insulators on GaN and silicon carbide", "design": {"channel": "4H-SiC", "host": "Hf", "guest": "Nb", "share": 0.2, "nitrogen": 0.1}, "what": "one periodic stack of amorphous Hf₀.₈Nb₀.₂O₁.₈N₀.₂ and 4H-SiC(0001), with two interfaces", "formula": "Hf24Nb6C120H24N8O63Si120", "method": "Quenched from the melt with the learned potential PET-MAD, and partly relaxed in r²SCAN with the channel's inner planes held. The barriers use this stack's line-up, HSE06 edges for the channel, and dielectric-dependent PBE0 edges for the vibrating glass. The channel is two mirrored halves, whose backs are capped with hydrogen and face each other across a gap.", "check_against_measurements": {"summary": "Barriers for holes were compared with 18 photoemission values from three groups, mostly of simple oxides on GaN. A change of insulator within one group's values was 0.63 eV off, against 1.03 eV for predicting no change, but among the metal oxides alone it was hardly better than predicting no change. Barriers for electrons failed the same check (1.6 eV off, no better than no change), and oxynitrides, the interface's own dipole and the other properties are unchecked.", "properties": {"barrier for holes": {"bar": "missed, with an error in a change of 0.63 eV, where 0.5 was allowed and predicting no change gives 1.03", "least_change_taken_as_resolved": "0.65 eV"}}, "failed": {"barrier for electrons": "an error in a change of 1.63 eV, against a bar of 0.50 and 1.60 for predicting no change"}}, "known_limit": "Against 12 measured cases on GaN and SiC, ten of this method's conduction edges were within about 0.8 eV, as often high as low. MgO's was about 3 eV too low, and that of an oxide of Al and Ti 1.5 eV too high. So a change in the barrier for electrons between insulators was no better than predicting none.", "caveats": ["By our own rule, a cell is partly crystallised if its cations' strongest Bragg peak is over half a perfect crystal's. Glassy ones have 0.15 to 0.4 of it, and some lie between.", "The hybrid's gaps of these glasses can miss those of real films by about 2 eV either way. Silica's is 9.9 eV against a measured 8.9 (Afanas'ev and Stesmans, 2000), and MgO's barriers on GaN are 2.3 eV for holes and 0.1 for electrons, against a measured 1.2 and 2.8 (Supardan and colleagues, 2019)."], "against_photoemission": "This very pair wasn't compared. In the check's HfO₂ on 4H-SiC, the insulator's conduction edge over the channel's valence edge is 0.23 eV above one group's measured value, and the barrier for holes is 0.57 eV above one group's measured value. Nitrogen moves the valence edge, and this design may miss by another amount.", "quench_ps": 13.8, "partly_crystallised": false, "strongest_bragg_peak_of_the_cations": 0.446, "barriers_ev": {"electrons": 0.289, "holes": 1.478}, "r2scan_gap_at_one_k_point_ev": 2.065, "largest_force_left_ev_angstrom": 0.044, "structure_from_learned_potential": {"lattice_angstrom": [[9.228, 5.328, 0.0], [-9.228, 5.328, 0.0], [0.0, 0.0, 43.77]], "sites_fractional": [["Si", 0.9964, 0.4997, 0.6261], ["Si", 0.1633, 0.832, 0.6272], ["Si", 0.9996, 0.0022, 0.6262], ["Si", 0.163, 0.3311, 0.6266], ["Si", 0.328, 0.6643, 0.6259], ["Si", 0.3305, 0.1666, 0.6266], ["Si", 0.4986, 0.5045, 0.6252], ["Si", 0.6615, 0.8342, 0.6245], ["Si", 0.4954, 0.9982, 0.6257], ["Si", 0.6665, 0.3337, 0.6248], ["Si", 0.8274, 0.6719, 0.6289], ["Si", 0.8304, 0.1646, 0.6256], ["C", 0.1628, 0.6656, 0.6119], ["C", 0.329, 0.9989, 0.6123], ["C", 0.1657, 0.1682, 0.6117], ["C", 0.3294, 0.4988, 0.6122], ["C", 0.4938, 0.8314, 0.611], ["C", 0.499, 0.3356, 0.6118], ["C", 0.6644, 0.6683, 0.6113], ["C", 0.8317, 0.0004, 0.6115], ["C", 0.6643, 0.165, 0.6116], ["C", 0.8321, 0.5043, 0.6126], ["C", 0.9976, 0.8334, 0.6129], ["C", 0.9971, 0.3331, 0.6121], ["Si", 0.1659, 0.6666, 0.5687], ["Si", 0.3321, 0.9996, 0.5689], ["Si", 0.1667, 0.167, 0.5687], ["Si", 0.3325, 0.4996, 0.5686], ["Si", 0.4985, 0.8327, 0.5683], ["Si", 0.4998, 0.3337, 0.5687], ["Si", 0.6668, 0.6667, 0.5685], ["Si", 0.8333, 0.0002, 0.5685], ["Si", 0.6662, 0.1662, 0.5684], ["Si", 0.8334, 0.5015, 0.569], ["Si", 0.9995, 0.8331, 0.5693], ["Si", 0.9996, 0.3333, 0.5687], ["C", 0.1667, 0.5, 0.5543], ["C", 0.3333, 0.8333, 0.5543], ["C", 0.1667, 1.0, 0.5543], ["C", 0.3333, 0.3333, 0.5543], ["C", 0.5, 0.6667, 0.5543], ["C", 0.5, 0.1667, 0.5543], ["C", 0.6667, 0.5, 0.5543], ["C", 0.8333, 0.8333, 0.5543], ["C", 0.6667, 1.0, 0.5543], ["C", 0.8333, 0.3333, 0.5543], ["C", 0.0, 0.6667, 0.5543], ["C", 0.0, 0.1667, 0.5543], ["Si", 0.1667, 0.5, 0.511], ["Si", 0.3333, 0.8333, 0.511], ["Si", 0.1667, 1.0, 0.511], ["Si", 0.3333, 0.3333, 0.511], ["Si", 0.5, 0.6667, 0.511], ["Si", 0.5, 0.1667, 0.511], ["Si", 0.6667, 0.5, 0.511], ["Si", 0.8333, 0.8333, 0.511], ["Si", 0.6667, 1.0, 0.511], ["Si", 0.8333, 0.3333, 0.511], ["Si", 0.0, 0.6667, 0.511], ["Si", 0.0, 0.1667, 0.511], ["C", 0.1667, 0.6667, 0.4966], ["C", 0.3333, 0.0, 0.4966], ["C", 0.1667, 0.1667, 0.4966], ["C", 0.3333, 0.5, 0.4966], ["C", 0.5, 0.8333, 0.4966], ["C", 0.5, 0.3333, 0.4966], ["C", 0.6667, 0.6667, 0.4966], ["C", 0.8333, 0.0, 0.4966], ["C", 0.6667, 0.1667, 0.4966], ["C", 0.8333, 0.5, 0.4966], ["C", 0.0, 0.8333, 0.4966], ["C", 0.0, 0.3333, 0.4966], ["Si", 0.1667, 0.6667, 0.4535], ["Si", 0.3333, 0.0, 0.4535], ["Si", 0.1667, 0.1667, 0.4535], ["Si", 0.3333, 0.5, 0.4535], ["Si", 0.5, 0.8333, 0.4535], ["Si", 0.5, 0.3333, 0.4535], ["Si", 0.6667, 0.6667, 0.4535], ["Si", 0.8333, 0.0, 0.4535], ["Si", 0.6667, 0.1667, 0.4535], ["Si", 0.8333, 0.5, 0.4535], ["Si", 0.0, 0.8333, 0.4535], ["Si", 0.0, 0.3333, 0.4535], ["C", 1.0, 0.5, 0.4393], ["C", 0.1667, 0.8333, 0.4393], ["C", 0.0, 0.0, 0.4393], ["C", 0.1667, 0.3333, 0.4393], ["C", 0.3333, 0.6667, 0.4393], ["C", 0.3333, 0.1667, 0.4393], ["C", 0.5, 0.5, 0.4393], ["C", 0.6667, 0.8333, 0.4393], ["C", 0.5, 1.0, 0.4393], ["C", 0.6667, 0.3333, 0.4393], ["C", 0.8333, 0.6667, 0.4393], ["C", 0.8333, 0.1667, 0.4393], ["Si", 1.0, 0.5, 0.396], ["Si", 0.1667, 0.8333, 0.396], ["Si", 0.0, 0.0, 0.396], ["Si", 0.1667, 0.3333, 0.396], ["Si", 0.3333, 0.6667, 0.396], ["Si", 0.3333, 0.1667, 0.396], ["Si", 0.5, 0.5, 0.396], ["Si", 0.6667, 0.8333, 0.396], ["Si", 0.5, 1.0, 0.396], ["Si", 0.6667, 0.3333, 0.396], ["Si", 0.8333, 0.6667, 0.396], ["Si", 0.8333, 0.1667, 0.396], ["C", 0.1667, 0.6667, 0.3816], ["C", 0.3333, 0.0, 0.3816], ["C", 0.1667, 0.1667, 0.3816], ["C", 0.3333, 0.5, 0.3816], ["C", 0.5, 0.8333, 0.3816], ["C", 0.5, 0.3333, 0.3816], ["C", 0.6667, 0.6667, 0.3816], ["C", 0.8333, 0.0, 0.3816], ["C", 0.6667, 0.1667, 0.3816], ["C", 0.8333, 0.5, 0.3816], ["C", 0.0, 0.8333, 0.3816], ["C", 0.0, 0.3333, 0.3816], ["H", 0.1667, 0.6667, 0.3571], ["H", 0.3333, 0.0, 0.3571], ["H", 0.1667, 0.1667, 0.3571], ["H", 0.3333, 0.5, 0.3571], ["H", 0.5, 0.8333, 0.3571], ["H", 0.5, 0.3333, 0.3571], ["H", 0.6667, 0.6667, 0.3571], ["H", 0.8333, 0.0, 0.3571], ["H", 0.6667, 0.1667, 0.3571], ["H", 0.8333, 0.5, 0.3571], ["H", 0.0, 0.8333, 0.3571], ["H", 0.0, 0.3333, 0.3571], ["Si", 0.0022, 0.502, 0.9999], ["Si", 0.1684, 0.8355, 0.9989], ["Si", 0.0016, 0.997, 0.0002], ["Si", 0.1711, 0.3369, 0.9999], ["Si", 0.3381, 0.6677, 0.9986], ["Si", 0.3364, 0.1672, 0.0019], ["Si", 0.5035, 0.4995, 0.0], ["Si", 0.6684, 0.8368, 0.9985], ["Si", 0.4999, 0.0021, 0.9991], ["Si", 0.6678, 0.3343, 0.9997], ["Si", 0.8354, 0.6664, 0.9993], ["Si", 0.8387, 0.1686, 0.9995], ["C", 0.1711, 0.6685, 0.0129], ["C", 0.3344, 0.9993, 0.0148], ["C", 0.1676, 0.1679, 0.0137], ["C", 0.3369, 0.502, 0.0141], ["C", 0.5015, 0.8352, 0.0132], ["C", 0.5035, 0.3351, 0.0152], ["C", 0.6688, 0.6694, 0.013], ["C", 0.8351, 0.0006, 0.0139], ["C", 0.6697, 0.1674, 0.0132], ["C", 0.8342, 0.4997, 0.0138], ["C", 0.0014, 0.832, 0.0147], ["C", 0.0034, 0.3351, 0.0142], ["Si", 0.1677, 0.6672, 0.0569], ["Si", 0.3334, 0.9994, 0.0576], ["Si", 0.1665, 0.1669, 0.0574], ["Si", 0.3338, 0.5006, 0.0574], ["Si", 0.5, 0.8335, 0.057], ["Si", 0.501, 0.3339, 0.0579], ["Si", 0.6672, 0.6675, 0.0569], ["Si", 0.8333, 0.9998, 0.0573], ["Si", 0.6671, 0.1668, 0.0571], ["Si", 0.8333, 0.4999, 0.0573], ["Si", 0.0002, 0.8329, 0.0574], ["Si", 0.0005, 0.3335, 0.0574], ["C", 0.1667, 0.5, 0.0718], ["C", 0.3333, 0.8333, 0.0718], ["C", 0.1667, 1.0, 0.0718], ["C", 0.3333, 0.3333, 0.0718], ["C", 0.5, 0.6667, 0.0718], ["C", 0.5, 0.1667, 0.0718], ["C", 0.6667, 0.5, 0.0718], ["C", 0.8333, 0.8333, 0.0718], ["C", 0.6667, 1.0, 0.0718], ["C", 0.8333, 0.3333, 0.0718], ["C", 0.0, 0.6667, 0.0718], ["C", 0.0, 0.1667, 0.0718], ["Si", 0.1667, 0.5, 0.115], ["Si", 0.3333, 0.8333, 0.115], ["Si", 0.1667, 1.0, 0.115], ["Si", 0.3333, 0.3333, 0.115], ["Si", 0.5, 0.6667, 0.115], ["Si", 0.5, 0.1667, 0.115], ["Si", 0.6667, 0.5, 0.115], ["Si", 0.8333, 0.8333, 0.115], ["Si", 0.6667, 1.0, 0.115], ["Si", 0.8333, 0.3333, 0.115], ["Si", 0.0, 0.6667, 0.115], ["Si", 0.0, 0.1667, 0.115], ["C", 0.1667, 0.6667, 0.1295], ["C", 0.3333, 0.0, 0.1295], ["C", 0.1667, 0.1667, 0.1295], ["C", 0.3333, 0.5, 0.1295], ["C", 0.5, 0.8333, 0.1295], ["C", 0.5, 0.3333, 0.1295], ["C", 0.6667, 0.6667, 0.1295], ["C", 0.8333, 0.0, 0.1295], ["C", 0.6667, 0.1667, 0.1295], ["C", 0.8333, 0.5, 0.1295], ["C", 0.0, 0.8333, 0.1295], ["C", 0.0, 0.3333, 0.1295], ["Si", 0.1667, 0.6667, 0.1726], ["Si", 0.3333, 0.0, 0.1726], ["Si", 0.1667, 0.1667, 0.1726], ["Si", 0.3333, 0.5, 0.1726], ["Si", 0.5, 0.8333, 0.1726], ["Si", 0.5, 0.3333, 0.1726], ["Si", 0.6667, 0.6667, 0.1726], ["Si", 0.8333, 0.0, 0.1726], ["Si", 0.6667, 0.1667, 0.1726], ["Si", 0.8333, 0.5, 0.1726], ["Si", 0.0, 0.8333, 0.1726], ["Si", 0.0, 0.3333, 0.1726], ["C", 1.0, 0.5, 0.1868], ["C", 0.1667, 0.8333, 0.1868], ["C", 0.0, 0.0, 0.1868], ["C", 0.1667, 0.3333, 0.1868], ["C", 0.3333, 0.6667, 0.1868], ["C", 0.3333, 0.1667, 0.1868], ["C", 0.5, 0.5, 0.1868], ["C", 0.6667, 0.8333, 0.1868], ["C", 0.5, 1.0, 0.1868], ["C", 0.6667, 0.3333, 0.1868], ["C", 0.8333, 0.6667, 0.1868], ["C", 0.8333, 0.1667, 0.1868], ["Si", 1.0, 0.5, 0.2301], ["Si", 0.1667, 0.8333, 0.2301], ["Si", 0.0, 0.0, 0.2301], ["Si", 0.1667, 0.3333, 0.2301], ["Si", 0.3333, 0.6667, 0.2301], ["Si", 0.3333, 0.1667, 0.2301], ["Si", 0.5, 0.5, 0.2301], ["Si", 0.6667, 0.8333, 0.2301], ["Si", 0.5, 1.0, 0.2301], ["Si", 0.6667, 0.3333, 0.2301], ["Si", 0.8333, 0.6667, 0.2301], ["Si", 0.8333, 0.1667, 0.2301], ["C", 0.1667, 0.6667, 0.2445], ["C", 0.3333, 0.0, 0.2445], ["C", 0.1667, 0.1667, 0.2445], ["C", 0.3333, 0.5, 0.2445], ["C", 0.5, 0.8333, 0.2445], ["C", 0.5, 0.3333, 0.2445], ["C", 0.6667, 0.6667, 0.2445], ["C", 0.8333, 0.0, 0.2445], ["C", 0.6667, 0.1667, 0.2445], ["C", 0.8333, 0.5, 0.2445], ["C", 0.0, 0.8333, 0.2445], ["C", 0.0, 0.3333, 0.2445], ["H", 0.1667, 0.6667, 0.269], ["H", 0.3333, 0.0, 0.269], ["H", 0.1667, 0.1667, 0.269], ["H", 0.3333, 0.5, 0.269], ["H", 0.5, 0.8333, 0.269], ["H", 0.5, 0.3333, 0.269], ["H", 0.6667, 0.6667, 0.269], ["H", 0.8333, 0.0, 0.269], ["H", 0.6667, 0.1667, 0.269], ["H", 0.8333, 0.5, 0.269], ["H", 0.0, 0.8333, 0.269], ["H", 0.0, 0.3333, 0.269], ["O", 0.2596, 0.1949, 0.854], ["O", 0.4966, 0.4917, 0.9626], ["O", 0.3504, 0.8543, 0.9008], ["O", 0.8056, 0.1665, 0.783], ["Nb", 0.4989, 0.3393, 0.6812], ["O", 0.8811, 0.357, 0.8994], ["O", 0.668, 0.8537, 0.9606], ["Hf", 0.6462, 0.1794, 0.8098], ["O", 0.9538, 0.7259, 0.7332], ["O", 0.8357, 0.4629, 0.7171], ["Nb", 0.4977, 0.1746, 0.9383], ["O", 0.4864, 0.9847, 0.6628], ["N", 0.0203, 0.6833, 0.8957], ["O", 0.1525, 0.3314, 0.6646], ["O", 0.9666, 0.2067, 0.8528], ["O", 0.4833, 0.1955, 0.8319], ["O", 0.7633, 0.6306, 0.7935], ["Hf", 0.7042, 0.7641, 0.6972], ["O", 0.3409, 0.7125, 0.8444], ["O", 0.4694, 0.6783, 0.9046], ["N", 0.0131, 0.5603, 0.7758], ["Hf", 0.157, 0.2786, 0.8759], ["O", 0.0014, 0.4961, 0.9626], ["O", 0.5817, 0.6587, 0.8438], ["O", 0.6761, 0.4723, 0.8727], ["O", 0.486, 0.0436, 0.7831], ["N", 0.6666, 0.326, 0.6643], ["O", 0.1804, 0.4509, 0.9063], ["O", 0.6161, 0.7968, 0.7816], ["O", 0.3673, 0.2169, 0.7741], ["Hf", 0.1487, 0.7638, 0.7574], ["O", 0.8355, 0.9477, 0.7155], ["O", 0.1444, 0.1815, 0.7283], ["O", 0.3019, 0.7098, 0.7747], ["O", 0.1609, 0.8143, 0.6652], ["Hf", 0.2395, 0.301, 0.7653], ["O", 0.0725, 0.3467, 0.7857], ["O", 0.5157, 0.3273, 0.7231], ["N", 0.8243, 0.686, 0.6687], ["Nb", 0.7805, 0.2787, 0.693], ["Hf", 0.875, 0.5028, 0.8705], ["O", 0.6341, 0.6215, 0.7346], ["Hf", 0.7618, 0.5472, 0.7523], ["O", 0.1607, 0.8376, 0.9619], ["O", 0.3618, 0.5005, 0.7866], ["O", 0.9929, 0.1736, 0.9097], ["O", 0.3119, 0.6533, 0.6639], ["O", 0.3269, 0.9433, 0.727], ["Hf", 0.1681, 0.4801, 0.6961], ["O", 0.7834, 0.3184, 0.8431], ["N", 0.2111, 0.9126, 0.8473], ["O", 0.1807, 0.3573, 0.9616], ["Hf", 0.0035, 0.3541, 0.9342], ["O", 0.2951, 0.4784, 0.7289], ["O", 0.5913, 0.1863, 0.8958], ["O", 0.9932, 0.982, 0.963], ["O", 0.4994, 0.7792, 0.7148], ["Hf", 0.9789, 0.6627, 0.6909], ["O", 0.8594, 0.1746, 0.9615], ["Nb", 0.4084, 0.6014, 0.8637], ["O", 0.8318, 0.1675, 0.6639], ["O", 0.5021, 0.5094, 0.6635], ["Hf", 0.4899, 0.8572, 0.9295], ["O", 0.6456, 0.1572, 0.72], ["O", 0.1696, 0.9132, 0.7843], ["O", 0.3521, 0.1703, 0.9653], ["Hf", 0.4449, 0.6578, 0.7547], ["Hf", 0.4661, 0.1358, 0.7471], ["O", 0.651, 0.3239, 0.9616], ["Hf", 0.3619, 0.4987, 0.9334], ["N", 0.3426, 0.1805, 0.6656], ["Hf", 0.4846, 0.288, 0.8726], ["Hf", 0.9932, 0.781, 0.9329], ["Hf", 0.7572, 0.1575, 0.8755], ["Hf", 0.9925, 0.1272, 0.6982], ["O", 0.992, 0.497, 0.6646], ["O", 0.3723, 0.1975, 0.9108], ["O", 0.6506, 0.8326, 0.661], ["Nb", 0.1972, 0.7679, 0.8693], ["O", 0.1692, 0.6639, 0.713], ["O", 0.3584, 0.6686, 0.9597], ["O", 0.8394, 0.6614, 0.9621], ["O", 0.8941, 0.8642, 0.9089], ["O", 0.7046, 0.3418, 0.771], ["Hf", 0.9361, 0.1335, 0.8109], ["Hf", 0.8513, 0.9888, 0.9323], ["O", 0.8718, 0.9249, 0.8192], ["O", 0.6828, 0.9868, 0.9065], ["Hf", 0.174, 0.5522, 0.8071], ["O", 0.3891, 0.4245, 0.8885], ["N", 0.9709, 0.3147, 0.715], ["Nb", 0.7093, 0.7542, 0.8105], ["O", 0.0598, 0.583, 0.8417], ["O", 0.2346, 0.4445, 0.8441], ["Hf", 0.9095, 0.3574, 0.759], ["O", 0.0068, 0.0187, 0.6628], ["Hf", 0.3693, 0.8382, 0.6934], ["O", 0.1244, 0.148, 0.7989], ["O", 0.6832, 0.0455, 0.8367], ["N", 0.4926, 0.0096, 0.9592], ["Hf", 0.2664, 0.0748, 0.8152]]}, "structure_after_r2scan": {"lattice_angstrom": [[9.228, 5.328, 0.0], [-9.228, 5.328, 0.0], [0.0, 0.0, 43.77]], "sites_fractional": [["Si", 0.9965, 0.4977, 0.6261], ["Si", 0.1632, 0.8302, 0.6275], ["Si", 0.0001, 0.0002, 0.6261], ["Si", 0.1631, 0.3293, 0.6265], ["Si", 0.3283, 0.6627, 0.626], ["Si", 0.3318, 0.1662, 0.6274], ["Si", 0.4993, 0.503, 0.6256], ["Si", 0.662, 0.8331, 0.6245], ["Si", 0.4954, 0.996, 0.6261], ["Si", 0.667, 0.332, 0.6254], ["Si", 0.8281, 0.67, 0.6291], ["Si", 0.8309, 0.1625, 0.6251], ["C", 0.1632, 0.6643, 0.612], ["C", 0.3295, 0.9982, 0.6128], ["C", 0.1665, 0.1666, 0.6119], ["C", 0.33, 0.4973, 0.6124], ["C", 0.4941, 0.8301, 0.6112], ["C", 0.4997, 0.3342, 0.6121], ["C", 0.6646, 0.6671, 0.6115], ["C", 0.8322, 0.9985, 0.6113], ["C", 0.6642, 0.1634, 0.6119], ["C", 0.8322, 0.5024, 0.6128], ["C", 0.998, 0.8319, 0.6129], ["C", 0.9976, 0.3317, 0.612], ["Si", 0.1659, 0.6664, 0.5688], ["Si", 0.332, 0.9995, 0.5691], ["Si", 0.167, 0.1667, 0.5688], ["Si", 0.3327, 0.4994, 0.5687], ["Si", 0.4984, 0.8325, 0.5684], ["Si", 0.4999, 0.3335, 0.5687], ["Si", 0.6669, 0.6665, 0.5686], ["Si", 0.8333, 0.9998, 0.5684], ["Si", 0.6661, 0.1658, 0.5686], ["Si", 0.8333, 0.5012, 0.5691], ["Si", 0.9995, 0.8326, 0.5693], ["Si", 0.9997, 0.3331, 0.5686], ["C", 0.1667, 0.5, 0.5543], ["C", 0.3333, 0.8333, 0.5543], ["C", 0.1667, 1.0, 0.5543], ["C", 0.3333, 0.3333, 0.5543], ["C", 0.5, 0.6667, 0.5543], ["C", 0.5, 0.1667, 0.5543], ["C", 0.6667, 0.5, 0.5543], ["C", 0.8333, 0.8333, 0.5543], ["C", 0.6667, 1.0, 0.5543], ["C", 0.8333, 0.3333, 0.5543], ["C", 0.0, 0.6667, 0.5543], ["C", 0.0, 0.1667, 0.5543], ["Si", 0.1667, 0.5, 0.511], ["Si", 0.3333, 0.8333, 0.511], ["Si", 0.1667, 1.0, 0.511], ["Si", 0.3333, 0.3333, 0.511], ["Si", 0.5, 0.6667, 0.511], ["Si", 0.5, 0.1667, 0.511], ["Si", 0.6667, 0.5, 0.511], ["Si", 0.8333, 0.8333, 0.511], ["Si", 0.6667, 1.0, 0.511], ["Si", 0.8333, 0.3333, 0.511], ["Si", 0.0, 0.6667, 0.511], ["Si", 0.0, 0.1667, 0.511], ["C", 0.1667, 0.6667, 0.4966], ["C", 0.3333, 0.0, 0.4966], ["C", 0.1667, 0.1667, 0.4966], ["C", 0.3333, 0.5, 0.4966], ["C", 0.5, 0.8333, 0.4966], ["C", 0.5, 0.3333, 0.4966], ["C", 0.6667, 0.6667, 0.4966], ["C", 0.8333, 0.0, 0.4966], ["C", 0.6667, 0.1667, 0.4966], ["C", 0.8333, 0.5, 0.4966], ["C", 0.0, 0.8333, 0.4966], ["C", 0.0, 0.3333, 0.4966], ["Si", 0.1667, 0.6667, 0.4535], ["Si", 0.3333, 0.0, 0.4535], ["Si", 0.1667, 0.1667, 0.4535], ["Si", 0.3333, 0.5, 0.4535], ["Si", 0.5, 0.8333, 0.4535], ["Si", 0.5, 0.3333, 0.4535], ["Si", 0.6667, 0.6667, 0.4535], ["Si", 0.8333, 0.0, 0.4535], ["Si", 0.6667, 0.1667, 0.4535], ["Si", 0.8333, 0.5, 0.4535], ["Si", 0.0, 0.8333, 0.4535], ["Si", 0.0, 0.3333, 0.4535], ["C", 1.0, 0.5, 0.4393], ["C", 0.1667, 0.8333, 0.4393], ["C", 0.0, 0.0, 0.4393], ["C", 0.1667, 0.3333, 0.4393], ["C", 0.3333, 0.6667, 0.4393], ["C", 0.3333, 0.1667, 0.4393], ["C", 0.5, 0.5, 0.4393], ["C", 0.6667, 0.8333, 0.4393], ["C", 0.5, 1.0, 0.4393], ["C", 0.6667, 0.3333, 0.4393], ["C", 0.8333, 0.6667, 0.4393], ["C", 0.8333, 0.1667, 0.4393], ["Si", 1.0, 0.5, 0.396], ["Si", 0.1667, 0.8333, 0.396], ["Si", 0.0, 0.0, 0.396], ["Si", 0.1667, 0.3333, 0.396], ["Si", 0.3333, 0.6667, 0.396], ["Si", 0.3333, 0.1667, 0.396], ["Si", 0.5, 0.5, 0.396], ["Si", 0.6667, 0.8333, 0.396], ["Si", 0.5, 1.0, 0.396], ["Si", 0.6667, 0.3333, 0.396], ["Si", 0.8333, 0.6667, 0.396], ["Si", 0.8333, 0.1667, 0.396], ["C", 0.1667, 0.6667, 0.3816], ["C", 0.3333, 0.0, 0.3816], ["C", 0.1667, 0.1667, 0.3816], ["C", 0.3333, 0.5, 0.3816], ["C", 0.5, 0.8333, 0.3816], ["C", 0.5, 0.3333, 0.3816], ["C", 0.6667, 0.6667, 0.3816], ["C", 0.8333, 0.0, 0.3816], ["C", 0.6667, 0.1667, 0.3816], ["C", 0.8333, 0.5, 0.3816], ["C", 0.0, 0.8333, 0.3816], ["C", 0.0, 0.3333, 0.3816], ["H", 0.1667, 0.6667, 0.3571], ["H", 0.3333, 0.0, 0.3571], ["H", 0.1667, 0.1667, 0.3571], ["H", 0.3333, 0.5, 0.3571], ["H", 0.5, 0.8333, 0.3571], ["H", 0.5, 0.3333, 0.3571], ["H", 0.6667, 0.6667, 0.3571], ["H", 0.8333, 0.0, 0.3571], ["H", 0.6667, 0.1667, 0.3571], ["H", 0.8333, 0.5, 0.3571], ["H", 0.0, 0.8333, 0.3571], ["H", 0.0, 0.3333, 0.3571], ["Si", 0.0017, 0.502, 0.0001], ["Si", 0.1677, 0.8355, 0.9993], ["Si", 0.0012, 0.9972, 0.0004], ["Si", 0.1706, 0.3365, 0.0001], ["Si", 0.3376, 0.6674, 0.9989], ["Si", 0.3363, 0.1669, 0.0018], ["Si", 0.5027, 0.4989, 0.0003], ["Si", 0.6678, 0.8363, 0.9989], ["Si", 0.5, 0.0023, 0.9994], ["Si", 0.6672, 0.3336, 0.9999], ["Si", 0.8345, 0.6661, 0.9996], ["Si", 0.8387, 0.1684, 0.9999], ["C", 0.1706, 0.6683, 0.0131], ["C", 0.3339, 0.9994, 0.015], ["C", 0.1676, 0.1676, 0.0136], ["C", 0.3364, 0.5016, 0.0142], ["C", 0.5011, 0.8349, 0.0134], ["C", 0.503, 0.3347, 0.0152], ["C", 0.6681, 0.6688, 0.0132], ["C", 0.835, 0.0005, 0.0141], ["C", 0.6701, 0.1675, 0.0135], ["C", 0.8338, 0.4996, 0.014], ["C", 0.0007, 0.8321, 0.0148], ["C", 0.0032, 0.3352, 0.0143], ["Si", 0.1677, 0.6671, 0.0569], ["Si", 0.3332, 0.9993, 0.0576], ["Si", 0.1665, 0.1668, 0.0573], ["Si", 0.3336, 0.5004, 0.0574], ["Si", 0.4999, 0.8335, 0.057], ["Si", 0.5009, 0.3338, 0.0578], ["Si", 0.667, 0.6673, 0.057], ["Si", 0.8332, 0.9997, 0.0573], ["Si", 0.6672, 0.1667, 0.0571], ["Si", 0.8331, 0.4997, 0.0573], ["Si", 0.0, 0.8329, 0.0575], ["Si", 0.0005, 0.3335, 0.0575], ["C", 0.1667, 0.5, 0.0718], ["C", 0.3333, 0.8333, 0.0718], ["C", 0.1667, 1.0, 0.0718], ["C", 0.3333, 0.3333, 0.0718], ["C", 0.5, 0.6667, 0.0718], ["C", 0.5, 0.1667, 0.0718], ["C", 0.6667, 0.5, 0.0718], ["C", 0.8333, 0.8333, 0.0718], ["C", 0.6667, 1.0, 0.0718], ["C", 0.8333, 0.3333, 0.0718], ["C", 0.0, 0.6667, 0.0718], ["C", 0.0, 0.1667, 0.0718], ["Si", 0.1667, 0.5, 0.115], ["Si", 0.3333, 0.8333, 0.115], ["Si", 0.1667, 1.0, 0.115], ["Si", 0.3333, 0.3333, 0.115], ["Si", 0.5, 0.6667, 0.115], ["Si", 0.5, 0.1667, 0.115], ["Si", 0.6667, 0.5, 0.115], ["Si", 0.8333, 0.8333, 0.115], ["Si", 0.6667, 1.0, 0.115], ["Si", 0.8333, 0.3333, 0.115], ["Si", 0.0, 0.6667, 0.115], ["Si", 0.0, 0.1667, 0.115], ["C", 0.1667, 0.6667, 0.1295], ["C", 0.3333, 0.0, 0.1295], ["C", 0.1667, 0.1667, 0.1295], ["C", 0.3333, 0.5, 0.1295], ["C", 0.5, 0.8333, 0.1295], ["C", 0.5, 0.3333, 0.1295], ["C", 0.6667, 0.6667, 0.1295], ["C", 0.8333, 0.0, 0.1295], ["C", 0.6667, 0.1667, 0.1295], ["C", 0.8333, 0.5, 0.1295], ["C", 0.0, 0.8333, 0.1295], ["C", 0.0, 0.3333, 0.1295], ["Si", 0.1667, 0.6667, 0.1726], ["Si", 0.3333, 0.0, 0.1726], ["Si", 0.1667, 0.1667, 0.1726], ["Si", 0.3333, 0.5, 0.1726], ["Si", 0.5, 0.8333, 0.1726], ["Si", 0.5, 0.3333, 0.1726], ["Si", 0.6667, 0.6667, 0.1726], ["Si", 0.8333, 0.0, 0.1726], ["Si", 0.6667, 0.1667, 0.1726], ["Si", 0.8333, 0.5, 0.1726], ["Si", 0.0, 0.8333, 0.1726], ["Si", 0.0, 0.3333, 0.1726], ["C", 1.0, 0.5, 0.1868], ["C", 0.1667, 0.8333, 0.1868], ["C", 0.0, 0.0, 0.1868], ["C", 0.1667, 0.3333, 0.1868], ["C", 0.3333, 0.6667, 0.1868], ["C", 0.3333, 0.1667, 0.1868], ["C", 0.5, 0.5, 0.1868], ["C", 0.6667, 0.8333, 0.1868], ["C", 0.5, 1.0, 0.1868], ["C", 0.6667, 0.3333, 0.1868], ["C", 0.8333, 0.6667, 0.1868], ["C", 0.8333, 0.1667, 0.1868], ["Si", 1.0, 0.5, 0.2301], ["Si", 0.1667, 0.8333, 0.2301], ["Si", 0.0, 0.0, 0.2301], ["Si", 0.1667, 0.3333, 0.2301], ["Si", 0.3333, 0.6667, 0.2301], ["Si", 0.3333, 0.1667, 0.2301], ["Si", 0.5, 0.5, 0.2301], ["Si", 0.6667, 0.8333, 0.2301], ["Si", 0.5, 1.0, 0.2301], ["Si", 0.6667, 0.3333, 0.2301], ["Si", 0.8333, 0.6667, 0.2301], ["Si", 0.8333, 0.1667, 0.2301], ["C", 0.1667, 0.6667, 0.2445], ["C", 0.3333, 0.0, 0.2445], ["C", 0.1667, 0.1667, 0.2445], ["C", 0.3333, 0.5, 0.2445], ["C", 0.5, 0.8333, 0.2445], ["C", 0.5, 0.3333, 0.2445], ["C", 0.6667, 0.6667, 0.2445], ["C", 0.8333, 0.0, 0.2445], ["C", 0.6667, 0.1667, 0.2445], ["C", 0.8333, 0.5, 0.2445], ["C", 0.0, 0.8333, 0.2445], ["C", 0.0, 0.3333, 0.2445], ["H", 0.1667, 0.6667, 0.269], ["H", 0.3333, 0.0, 0.269], ["H", 0.1667, 0.1667, 0.269], ["H", 0.3333, 0.5, 0.269], ["H", 0.5, 0.8333, 0.269], ["H", 0.5, 0.3333, 0.269], ["H", 0.6667, 0.6667, 0.269], ["H", 0.8333, 0.0, 0.269], ["H", 0.6667, 0.1667, 0.269], ["H", 0.8333, 0.5, 0.269], ["H", 0.0, 0.8333, 0.269], ["H", 0.0, 0.3333, 0.269], ["O", 0.2619, 0.1946, 0.8539], ["O", 0.495, 0.4912, 0.9629], ["O", 0.3441, 0.8555, 0.9029], ["O", 0.8117, 0.162, 0.7836], ["Nb", 0.5046, 0.3409, 0.6827], ["O", 0.8767, 0.357, 0.9008], ["O", 0.6667, 0.8532, 0.961], ["Hf", 0.6491, 0.1699, 0.8109], ["O", 0.9513, 0.7125, 0.7337], ["O", 0.8399, 0.4527, 0.7182], ["Nb", 0.4978, 0.1727, 0.9384], ["O", 0.4861, 0.9818, 0.6633], ["N", 0.0154, 0.6764, 0.8974], ["O", 0.1534, 0.3269, 0.6645], ["O", 0.9756, 0.2121, 0.8508], ["O", 0.4793, 0.1777, 0.8322], ["O", 0.7549, 0.6125, 0.7911], ["Hf", 0.7052, 0.7637, 0.697], ["O", 0.3375, 0.7123, 0.8479], ["O", 0.4659, 0.6762, 0.9051], ["N", 0.0102, 0.5481, 0.7776], ["Hf", 0.1587, 0.2787, 0.8755], ["O", 0.0007, 0.4963, 0.9629], ["O", 0.579, 0.654, 0.8428], ["O", 0.6693, 0.4661, 0.8729], ["O", 0.4948, 0.031, 0.7833], ["N", 0.6688, 0.327, 0.6651], ["O", 0.1769, 0.4449, 0.9066], ["O", 0.6188, 0.7916, 0.7806], ["O", 0.3614, 0.1942, 0.7738], ["Hf", 0.1441, 0.7506, 0.7576], ["O", 0.8387, 0.9462, 0.7156], ["O", 0.1496, 0.1733, 0.7281], ["O", 0.2975, 0.6879, 0.7762], ["O", 0.1592, 0.8103, 0.6655], ["Hf", 0.2424, 0.2911, 0.7656], ["O", 0.0815, 0.3439, 0.7857], ["O", 0.5359, 0.333, 0.7254], ["N", 0.8247, 0.6811, 0.669], ["Nb", 0.7834, 0.2711, 0.6926], ["Hf", 0.8688, 0.4987, 0.8715], ["O", 0.6301, 0.6157, 0.7325], ["Hf", 0.7384, 0.5204, 0.75], ["O", 0.1592, 0.8375, 0.9623], ["O", 0.4003, 0.4832, 0.7826], ["O", 0.973, 0.1702, 0.9071], ["O", 0.3124, 0.6503, 0.6639], ["O", 0.3308, 0.9346, 0.7284], ["Hf", 0.1684, 0.4758, 0.6957], ["O", 0.7806, 0.3128, 0.8444], ["N", 0.1979, 0.9088, 0.8502], ["O", 0.1783, 0.3554, 0.9617], ["Hf", 0.0011, 0.3537, 0.9349], ["O", 0.2898, 0.4694, 0.7287], ["O", 0.5913, 0.1814, 0.8962], ["O", 0.9918, 0.9824, 0.963], ["O", 0.4991, 0.7715, 0.7146], ["Hf", 0.9791, 0.6578, 0.6911], ["O", 0.8612, 0.1737, 0.9619], ["Nb", 0.4099, 0.6004, 0.864], ["O", 0.8324, 0.1622, 0.6634], ["O", 0.5061, 0.5073, 0.6639], ["Hf", 0.4862, 0.8551, 0.9301], ["O", 0.651, 0.1481, 0.7197], ["O", 0.1712, 0.8934, 0.7867], ["O", 0.3524, 0.1699, 0.9651], ["Hf", 0.4446, 0.6453, 0.7544], ["Hf", 0.4736, 0.1264, 0.7485], ["O", 0.6512, 0.3215, 0.9619], ["Hf", 0.3605, 0.4962, 0.9338], ["N", 0.3497, 0.1841, 0.6667], ["Hf", 0.4828, 0.2783, 0.8723], ["Hf", 0.9915, 0.7825, 0.9338], ["Hf", 0.7695, 0.1568, 0.8769], ["Hf", 0.9991, 0.1231, 0.6982], ["O", 0.9913, 0.4924, 0.6648], ["O", 0.3718, 0.1949, 0.9106], ["O", 0.6527, 0.8334, 0.6611], ["Nb", 0.1921, 0.7651, 0.8715], ["O", 0.1695, 0.6583, 0.7132], ["O", 0.3575, 0.6667, 0.9602], ["O", 0.8373, 0.6621, 0.9624], ["O", 0.8954, 0.8669, 0.9091], ["O", 0.6998, 0.3249, 0.7717], ["Hf", 0.933, 0.1175, 0.8111], ["Hf", 0.8469, 0.9869, 0.9328], ["O", 0.8682, 0.9074, 0.8191], ["O", 0.678, 0.9824, 0.907], ["Hf", 0.1586, 0.5436, 0.8084], ["O", 0.3869, 0.4232, 0.8888], ["N", 0.9729, 0.3071, 0.7147], ["Nb", 0.7059, 0.7385, 0.8088], ["O", 0.0536, 0.5802, 0.8433], ["O", 0.2392, 0.4442, 0.8435], ["Hf", 0.9108, 0.3496, 0.7589], ["O", 0.008, 0.0126, 0.6628], ["Hf", 0.371, 0.8333, 0.6937], ["O", 0.123, 0.1358, 0.7991], ["O", 0.6985, 0.0439, 0.8375], ["N", 0.493, 0.0092, 0.9598], ["Hf", 0.2617, 0.0623, 0.8162]]}, "definitions": "The barrier for holes is the channel's valence edge less the insulator's, and that for electrons is the insulator's conduction edge less the channel's. By our own rule, the glass's valence edge passes over one filled level for every 20 anions, which in oxides usually puts it 0.2 to 0.7 eV under the highest, and with nitrogen can put it further. Its conduction edge passes over up to as many empty levels that are spread over fewer than ten atoms.", "run_times": ["r²SCAN and HSE06 on the channel's crystal (8 atoms): 8 s on 16 vCPUs (Intel Xeon).", "melt, quench and vibrations of the glass with PET-MAD, 6 runs (105 atoms): 1,844 to 2,011 s each on 4 vCPUs (AMD EPYC).", "r²SCAN relaxation of the glass in the DFT code, 6 runs (105 atoms): 207 to 831 s each on 16 vCPUs (AMD EPYC, Intel Xeon).", "levels of the glass in the DFT code, once with HSE06 and twice with dielectric-dependent PBE0, 6 runs (105 atoms): 515 to 968 s each on 16 vCPUs (AMD EPYC, Intel Xeon).", "melt and quench of the insulator on the channel with PET-MAD, 10 runs (269 atoms): 664 to 19,338 s each on 16 vCPUs (AMD EPYC, Intel Xeon).", "r²SCAN relaxation of the stack in the DFT code, 10 runs (365 atoms): 257 to 823 s each on 16 vCPUs (AMD EPYC, Intel Xeon)."]}